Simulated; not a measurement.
{"series": "A molecule breaks one of a surface atom's bonds (the proton's relay: none; the surface: amorphous SiO₂ with 4.1 OH per nm²; the site: 1; the bond: to *O (a back bond); the atom's end groups: F₃; the atom's bonds to the solid: 1; the earlier steps: 2 × HF)", "what_changes": "the etchant", "about": "These values are gathered from the members' own records, and the series may have further members that aren't given here. A pair of members is compared in the methods that have both. The methods disagree on it if two put it in opposite orders, each by more than any stated margin, and it's otherwise too close to tell if one is within that margin. Signs are counted likewise. A percentage is null where the mean size is within the margin. Agreement between methods doesn't show that they're right.", "quantities": [{"quantity": "the barrier from the lowest earlier minimum on the surface to the saddle, in eV", "methods_and_checks": ["Plane-wave PAW DFT on slabs in the DFT code, with no zero-point terms. A learned potential proposed the structures, r²SCAN+rVV10 converged them, and any other method is a single point on those. Where 17 saddles from the same search were set against experiments, mostly for small molecules on silicon and metals, r²SCAN+rVV10's energy from the gas was off by 0.38 eV on average (70% of their mean size), and too low in 16. Against seven measured activation energies of eliminations from silanes, halodisilanes and germanes in the gas, r²SCAN+rVV10 with zero-point terms was off by 0.18 eV on average (8%), and missed our mark on the changes between like reactions (0.28 eV off, or about 100% of their mean size). On those molecules ωB97M-V (7%) and CCSD(T) (5%) met our marks. The highest step of one atom's removal didn't predict the measured activation energies of eight whole etches of Si and SiO₂, and missed our mark. Three of those, all by halogens or their atoms, had a stage for which no path to a stable product was found, and the other five were off by 0.8 eV on average (about 80%). RPBE has no dispersion term, so can put a state that dispersion binds, as it does a large adsorbed molecule, far too high. The methods' agreement is therefore also counted without it. A value “on a cluster” is a hybrid's on the slab, corrected to the named method on a cluster that is cut from it, and so isn't independent of that hybrid's."], "members": [{"member": "HCl", "note": "Its own record lists a doubt.", "r²SCAN+rVV10": 1.31, "CCSD(T) on a cluster": 1.54, "HSE06-D3(BJ)": 1.34, "rev-vdW-DF2": 1.28, "RPBE": 1.31, "ωB97M-V": 1.42}, {"member": "HF", "note": "Its own record lists a doubt.", "r²SCAN+rVV10": 1.17, "CCSD(T) on a cluster": 1.38, "HSE06-D3(BJ)": 1.26, "rev-vdW-DF2": 1.16, "RPBE": 1.2, "ωB97M-V": 1.26}, {"member": "H₂O", "note": "Its own record lists a doubt.", "r²SCAN+rVV10": 1.14, "CCSD(T) on a cluster": 1.27, "HSE06-D3(BJ)": 1.16, "rev-vdW-DF2": 1.05, "RPBE": 1.16, "ωB97M-V": 1.24}], "agreement": {"margin": 0.03, "all methods but CCSD(T) on a cluster and RPBE": {"on_each_member's_sign": {"agree": 3, "disagree": 0}, "on_each_pair's_order": {"agree": 2, "disagree": 0, "too_close_to_tell": 1}}, "all methods": {"on_each_member's_sign": {"agree": 3, "disagree": 0}, "on_each_pair's_order": {"agree": 2, "disagree": 0, "too_close_to_tell": 1}}, "HSE06-D3(BJ) against r²SCAN+rVV10": {"on_each_member's_sign": {"agree": 3, "disagree": 0}, "on_each_pair's_order": {"agree": 2, "disagree": 0, "too_close_to_tell": 1}, "mean_difference": 0.0467, "mean_absolute_difference_as_percent_of_the_mean_size": 3.9, "mean_absolute_difference_in_changes_between_members_as_percent_of_their_mean_size": 41.2}, "rev-vdW-DF2 against r²SCAN+rVV10": {"on_each_member's_sign": {"agree": 3, "disagree": 0}, "on_each_pair's_order": {"agree": 2, "disagree": 0, "too_close_to_tell": 1}, "mean_difference": -0.0433, "mean_absolute_difference_as_percent_of_the_mean_size": 3.6, "mean_absolute_difference_in_changes_between_members_as_percent_of_their_mean_size": 47.1}, "ωB97M-V against r²SCAN+rVV10": {"on_each_member's_sign": {"agree": 3, "disagree": 0}, "on_each_pair's_order": {"agree": 2, "disagree": 0, "too_close_to_tell": 1}, "mean_difference": 0.1, "mean_absolute_difference_as_percent_of_the_mean_size": 8.3, "mean_absolute_difference_in_changes_between_members_as_percent_of_their_mean_size": 11.8}, "CCSD(T) on a cluster against r²SCAN+rVV10": {"on_each_member's_sign": {"agree": 3, "disagree": 0}, "on_each_pair's_order": {"agree": 2, "disagree": 0, "too_close_to_tell": 1}, "mean_difference": 0.19, "mean_absolute_difference_as_percent_of_the_mean_size": 15.7, "mean_absolute_difference_in_changes_between_members_as_percent_of_their_mean_size": 58.8}, "RPBE against r²SCAN+rVV10": {"on_each_member's_sign": {"agree": 3, "disagree": 0}, "on_each_pair's_order": {"agree": 2, "disagree": 0, "too_close_to_tell": 1}, "mean_difference": 0.0167, "mean_absolute_difference_as_percent_of_the_mean_size": 1.4, "mean_absolute_difference_in_changes_between_members_as_percent_of_their_mean_size": 17.6}}}, {"quantity": "the largest rise on the whole way from the reactants to the products, any desorption included, in eV", "methods_and_checks": ["Plane-wave PAW DFT on slabs in the DFT code, with no zero-point terms. A learned potential proposed the structures, r²SCAN+rVV10 converged them, and any other method is a single point on those. Where 17 saddles from the same search were set against experiments, mostly for small molecules on silicon and metals, r²SCAN+rVV10's energy from the gas was off by 0.38 eV on average (70% of their mean size), and too low in 16. Against seven measured activation energies of eliminations from silanes, halodisilanes and germanes in the gas, r²SCAN+rVV10 with zero-point terms was off by 0.18 eV on average (8%), and missed our mark on the changes between like reactions (0.28 eV off, or about 100% of their mean size). On those molecules ωB97M-V (7%) and CCSD(T) (5%) met our marks. The highest step of one atom's removal didn't predict the measured activation energies of eight whole etches of Si and SiO₂, and missed our mark. Three of those, all by halogens or their atoms, had a stage for which no path to a stable product was found, and the other five were off by 0.8 eV on average (about 80%). RPBE has no dispersion term, so can put a state that dispersion binds, as it does a large adsorbed molecule, far too high. The methods' agreement is therefore also counted without it. A value “on a cluster” is a hybrid's on the slab, corrected to the named method on a cluster that is cut from it, and so isn't independent of that hybrid's."], "members": [{"member": "HCl", "note": "Its own record lists a doubt.", "r²SCAN+rVV10": 1.31, "CCSD(T) on a cluster": 1.54, "HSE06-D3(BJ)": 1.34, "rev-vdW-DF2": 1.28, "RPBE": 1.31, "ωB97M-V": 1.42}, {"member": "HF", "note": "Its own record lists a doubt.", "r²SCAN+rVV10": 1.17, "CCSD(T) on a cluster": 1.38, "HSE06-D3(BJ)": 1.26, "rev-vdW-DF2": 1.16, "RPBE": 1.2, "ωB97M-V": 1.26}, {"member": "H₂O", "note": "Its own record lists a doubt.", "r²SCAN+rVV10": 1.14, "CCSD(T) on a cluster": 1.27, "HSE06-D3(BJ)": 1.16, "rev-vdW-DF2": 1.05, "RPBE": 1.16, "ωB97M-V": 1.24}], "agreement": {"margin": 0.03, "all methods but CCSD(T) on a cluster and RPBE": {"on_each_member's_sign": {"agree": 3, "disagree": 0}, "on_each_pair's_order": {"agree": 2, "disagree": 0, "too_close_to_tell": 1}}, "all methods": {"on_each_member's_sign": {"agree": 3, "disagree": 0}, "on_each_pair's_order": {"agree": 2, "disagree": 0, "too_close_to_tell": 1}}, "HSE06-D3(BJ) against r²SCAN+rVV10": {"on_each_member's_sign": {"agree": 3, "disagree": 0}, "on_each_pair's_order": {"agree": 2, "disagree": 0, "too_close_to_tell": 1}, "mean_difference": 0.0467, "mean_absolute_difference_as_percent_of_the_mean_size": 3.9, "mean_absolute_difference_in_changes_between_members_as_percent_of_their_mean_size": 41.2}, "rev-vdW-DF2 against r²SCAN+rVV10": {"on_each_member's_sign": {"agree": 3, "disagree": 0}, "on_each_pair's_order": {"agree": 2, "disagree": 0, "too_close_to_tell": 1}, "mean_difference": -0.0433, "mean_absolute_difference_as_percent_of_the_mean_size": 3.6, "mean_absolute_difference_in_changes_between_members_as_percent_of_their_mean_size": 47.1}, "ωB97M-V against r²SCAN+rVV10": {"on_each_member's_sign": {"agree": 3, "disagree": 0}, "on_each_pair's_order": {"agree": 2, "disagree": 0, "too_close_to_tell": 1}, "mean_difference": 0.1, "mean_absolute_difference_as_percent_of_the_mean_size": 8.3, "mean_absolute_difference_in_changes_between_members_as_percent_of_their_mean_size": 11.8}, "CCSD(T) on a cluster against r²SCAN+rVV10": {"on_each_member's_sign": {"agree": 3, "disagree": 0}, "on_each_pair's_order": {"agree": 2, "disagree": 0, "too_close_to_tell": 1}, "mean_difference": 0.19, "mean_absolute_difference_as_percent_of_the_mean_size": 15.7, "mean_absolute_difference_in_changes_between_members_as_percent_of_their_mean_size": 58.8}, "RPBE against r²SCAN+rVV10": {"on_each_member's_sign": {"agree": 3, "disagree": 0}, "on_each_pair's_order": {"agree": 2, "disagree": 0, "too_close_to_tell": 1}, "mean_difference": 0.0167, "mean_absolute_difference_as_percent_of_the_mean_size": 1.4, "mean_absolute_difference_in_changes_between_members_as_percent_of_their_mean_size": 17.6}}}, {"quantity": "the saddle's energy from the gas, in eV", "methods_and_checks": ["Plane-wave PAW DFT on slabs in the DFT code, with no zero-point terms. A learned potential proposed the structures, r²SCAN+rVV10 converged them, and any other method is a single point on those. Where 17 saddles from the same search were set against experiments, mostly for small molecules on silicon and metals, r²SCAN+rVV10's energy from the gas was off by 0.38 eV on average (70% of their mean size), and too low in 16. Against seven measured activation energies of eliminations from silanes, halodisilanes and germanes in the gas, r²SCAN+rVV10 with zero-point terms was off by 0.18 eV on average (8%), and missed our mark on the changes between like reactions (0.28 eV off, or about 100% of their mean size). On those molecules ωB97M-V (7%) and CCSD(T) (5%) met our marks. The highest step of one atom's removal didn't predict the measured activation energies of eight whole etches of Si and SiO₂, and missed our mark. Three of those, all by halogens or their atoms, had a stage for which no path to a stable product was found, and the other five were off by 0.8 eV on average (about 80%). RPBE has no dispersion term, so can put a state that dispersion binds, as it does a large adsorbed molecule, far too high. The methods' agreement is therefore also counted without it. A value “on a cluster” is a hybrid's on the slab, corrected to the named method on a cluster that is cut from it, and so isn't independent of that hybrid's."], "members": [{"member": "HCl", "note": "Its own record lists a doubt.", "r²SCAN+rVV10": 0.9, "CCSD(T) on a cluster": 1.18, "HSE06-D3(BJ)": 0.93, "rev-vdW-DF2": 0.91, "RPBE": 1.27, "ωB97M-V": 1.05}, {"member": "HF", "note": "Its own record lists a doubt.", "r²SCAN+rVV10": 0.52, "CCSD(T) on a cluster": 0.81, "HSE06-D3(BJ)": 0.68, "rev-vdW-DF2": 0.58, "RPBE": 0.96, "ωB97M-V": 0.68}, {"member": "H₂O", "note": "Its own record lists a doubt.", "r²SCAN+rVV10": 0.56, "CCSD(T) on a cluster": 0.88, "HSE06-D3(BJ)": 0.66, "rev-vdW-DF2": 0.57, "RPBE": 1.14, "ωB97M-V": 0.75}], "agreement": {"margin": 0.03, "all methods but CCSD(T) on a cluster and RPBE": {"on_each_member's_sign": {"agree": 3, "disagree": 0}, "on_each_pair's_order": {"agree": 2, "disagree": 0, "too_close_to_tell": 1}}, "all methods": {"on_each_member's_sign": {"agree": 3, "disagree": 0}, "on_each_pair's_order": {"agree": 2, "disagree": 0, "too_close_to_tell": 1}}, "HSE06-D3(BJ) against r²SCAN+rVV10": {"on_each_member's_sign": {"agree": 3, "disagree": 0}, "on_each_pair's_order": {"agree": 2, "disagree": 0, "too_close_to_tell": 1}, "mean_difference": 0.0967, "mean_absolute_difference_as_percent_of_the_mean_size": 14.6, "mean_absolute_difference_in_changes_between_members_as_percent_of_their_mean_size": 34.2}, "rev-vdW-DF2 against r²SCAN+rVV10": {"on_each_member's_sign": {"agree": 3, "disagree": 0}, "on_each_pair's_order": {"agree": 2, "disagree": 0, "too_close_to_tell": 1}, "mean_difference": 0.0267, "mean_absolute_difference_as_percent_of_the_mean_size": 4.0, "mean_absolute_difference_in_changes_between_members_as_percent_of_their_mean_size": 13.2}, "ωB97M-V against r²SCAN+rVV10": {"on_each_member's_sign": {"agree": 3, "disagree": 0}, "on_each_pair's_order": {"agree": 3, "disagree": 0}, "mean_difference": 0.167, "mean_absolute_difference_as_percent_of_the_mean_size": 25.3, "mean_absolute_difference_in_changes_between_members_as_percent_of_their_mean_size": 10.5}, "CCSD(T) on a cluster against r²SCAN+rVV10": {"on_each_member's_sign": {"agree": 3, "disagree": 0}, "on_each_pair's_order": {"agree": 3, "disagree": 0}, "mean_difference": 0.297, "mean_absolute_difference_as_percent_of_the_mean_size": 44.9, "mean_absolute_difference_in_changes_between_members_as_percent_of_their_mean_size": 10.5}, "RPBE against r²SCAN+rVV10": {"on_each_member's_sign": {"agree": 3, "disagree": 0}, "on_each_pair's_order": {"agree": 3, "disagree": 0}, "mean_difference": 0.463, "mean_absolute_difference_as_percent_of_the_mean_size": 70.2, "mean_absolute_difference_in_changes_between_members_as_percent_of_their_mean_size": 55.3}}}, {"quantity": "the adsorption energy, in eV", "methods_and_checks": ["Plane-wave PAW DFT on slabs in the DFT code, with no zero-point terms. A learned potential proposed the structures, r²SCAN+rVV10 converged them, and any other method is a single point on those. Where 17 saddles from the same search were set against experiments, mostly for small molecules on silicon and metals, r²SCAN+rVV10's energy from the gas was off by 0.38 eV on average (70% of their mean size), and too low in 16. Against seven measured activation energies of eliminations from silanes, halodisilanes and germanes in the gas, r²SCAN+rVV10 with zero-point terms was off by 0.18 eV on average (8%), and missed our mark on the changes between like reactions (0.28 eV off, or about 100% of their mean size). On those molecules ωB97M-V (7%) and CCSD(T) (5%) met our marks. The highest step of one atom's removal didn't predict the measured activation energies of eight whole etches of Si and SiO₂, and missed our mark. Three of those, all by halogens or their atoms, had a stage for which no path to a stable product was found, and the other five were off by 0.8 eV on average (about 80%). RPBE has no dispersion term, so can put a state that dispersion binds, as it does a large adsorbed molecule, far too high. The methods' agreement is therefore also counted without it. A value “on a cluster” is a hybrid's on the slab, corrected to the named method on a cluster that is cut from it, and so isn't independent of that hybrid's."], "members": [{"member": "HCl", "note": "Its own record lists a doubt.", "CCSD(T) on a cluster": -0.35, "HSE06-D3(BJ)": -0.4, "rev-vdW-DF2": -0.37, "RPBE": -0.04, "ωB97M-V": -0.37}, {"member": "HF", "note": "Its own record lists a doubt.", "r²SCAN+rVV10": -0.65, "CCSD(T) on a cluster": -0.56, "HSE06-D3(BJ)": -0.58, "rev-vdW-DF2": -0.58, "RPBE": -0.23, "ωB97M-V": -0.58}, {"member": "H₂O", "note": "Its own record lists a doubt.", "CCSD(T) on a cluster": -0.4, "HSE06-D3(BJ)": -0.5, "rev-vdW-DF2": -0.48, "RPBE": -0.02, "ωB97M-V": -0.49}]}, {"quantity": "the reaction energy, in eV", "methods_and_checks": ["Plane-wave PAW DFT on slabs in the DFT code, with no zero-point terms. A learned potential proposed the structures, r²SCAN+rVV10 converged them, and any other method is a single point on those. Where 17 saddles from the same search were set against experiments, mostly for small molecules on silicon and metals, r²SCAN+rVV10's energy from the gas was off by 0.38 eV on average (70% of their mean size), and too low in 16. Against seven measured activation energies of eliminations from silanes, halodisilanes and germanes in the gas, r²SCAN+rVV10 with zero-point terms was off by 0.18 eV on average (8%), and missed our mark on the changes between like reactions (0.28 eV off, or about 100% of their mean size). On those molecules ωB97M-V (7%) and CCSD(T) (5%) met our marks. The highest step of one atom's removal didn't predict the measured activation energies of eight whole etches of Si and SiO₂, and missed our mark. Three of those, all by halogens or their atoms, had a stage for which no path to a stable product was found, and the other five were off by 0.8 eV on average (about 80%). RPBE has no dispersion term, so can put a state that dispersion binds, as it does a large adsorbed molecule, far too high. The methods' agreement is therefore also counted without it. A value “on a cluster” is a hybrid's on the slab, corrected to the named method on a cluster that is cut from it, and so isn't independent of that hybrid's."], "members": [{"member": "HCl", "note": "Its own record lists a doubt. It's to the lowest product found. The path's own is +0.52 eV in r²SCAN+rVV10.", "r²SCAN+rVV10": 0.35, "CCSD(T) on a cluster": 0.45, "HSE06-D3(BJ)": 0.33, "rev-vdW-DF2": 0.25, "RPBE": -0.01, "ωB97M-V": 0.38}, {"member": "HF", "note": "Its own record lists a doubt. It's to the lowest product found. The path's own is -0.01 eV in r²SCAN+rVV10.", "r²SCAN+rVV10": -0.21, "CCSD(T) on a cluster": -0.16, "HSE06-D3(BJ)": -0.16, "rev-vdW-DF2": -0.26, "RPBE": -0.47, "ωB97M-V": -0.16}, {"member": "H₂O", "note": "Its own record lists a doubt. It's to the lowest product found. The path's own is +0.36 eV in r²SCAN+rVV10.", "r²SCAN+rVV10": 0.15, "CCSD(T) on a cluster": 0.2, "HSE06-D3(BJ)": 0.17, "rev-vdW-DF2": 0.08, "RPBE": -0.11, "ωB97M-V": 0.17}], "agreement": {"margin": 0.03, "all methods but CCSD(T) on a cluster and RPBE": {"on_each_member's_sign": {"agree": 3, "disagree": 0}, "on_each_pair's_order": {"agree": 3, "disagree": 0}}, "all methods": {"on_each_member's_sign": {"agree": 1, "disagree": 1, "too_close_to_tell": 1}, "on_each_pair's_order": {"agree": 3, "disagree": 0}}, "HSE06-D3(BJ) against r²SCAN+rVV10": {"on_each_member's_sign": {"agree": 3, "disagree": 0}, "on_each_pair's_order": {"agree": 3, "disagree": 0}, "mean_difference": 0.0167, "mean_absolute_difference_as_percent_of_the_mean_size": 12.7, "mean_absolute_difference_in_changes_between_members_as_percent_of_their_mean_size": 12.5}, "rev-vdW-DF2 against r²SCAN+rVV10": {"on_each_member's_sign": {"agree": 3, "disagree": 0}, "on_each_pair's_order": {"agree": 3, "disagree": 0}, "mean_difference": -0.0733, "mean_absolute_difference_as_percent_of_the_mean_size": 31.0, "mean_absolute_difference_in_changes_between_members_as_percent_of_their_mean_size": 8.9}, "ωB97M-V against r²SCAN+rVV10": {"on_each_member's_sign": {"agree": 3, "disagree": 0}, "on_each_pair's_order": {"agree": 3, "disagree": 0}, "mean_difference": 0.0333, "mean_absolute_difference_as_percent_of_the_mean_size": 14.1, "mean_absolute_difference_in_changes_between_members_as_percent_of_their_mean_size": 5.4}, "CCSD(T) on a cluster against r²SCAN+rVV10": {"on_each_member's_sign": {"agree": 3, "disagree": 0}, "on_each_pair's_order": {"agree": 3, "disagree": 0}, "mean_difference": 0.0667, "mean_absolute_difference_as_percent_of_the_mean_size": 28.2, "mean_absolute_difference_in_changes_between_members_as_percent_of_their_mean_size": 8.9}, "RPBE against r²SCAN+rVV10": {"on_each_member's_sign": {"agree": 1, "disagree": 1, "too_close_to_tell": 1}, "on_each_pair's_order": {"agree": 3, "disagree": 0}, "mean_difference": -0.293, "mean_absolute_difference_as_percent_of_the_mean_size": 123.9, "mean_absolute_difference_in_changes_between_members_as_percent_of_their_mean_size": 17.9}}}]}